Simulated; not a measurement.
{"formula": "Ba(SCN)2", "space_group": "C2/c", "property": "surface energy and band edges", "of": {"face": "(1 1 -1)", "termination": "S, with C at 0.82 Å beneath it as cut"}, "method": {"name": "r²SCAN on a slab, with HSE06 for the band edges that are marked so", "program": "dft", "known_error": "In our tests on ten faces, ionisation energies were on average 0.4 eV off in HSE06 and 0.8 in r²SCAN, and up to 1.1 and 1.7 too low (MgO), and seven faces' affinities 0.3 and 0.4 eV off on average, and up to 0.9 and 1.2; the surface energy is untested."}, "notes": ["The band edges are the crystal's own, and leave out the face's states in the gap.", "The cut isn't flat, but goes round some atoms.", "The cut breaks 3.1 Ba–N (2.85 Å) and 3.1 Ba–S (3.29 Å) bonds per nm², for the two new faces together.", "The slab is bare and stoichiometric. A learned potential (PET-OMat) chose its cut and starting positions, from which r²SCAN relaxed it, with its middle held. A reconstruction may have been missed.", "The remaining notes are on the crystal's structure and ground state.", "The gap in r²SCAN is typically 20 to 30% too narrow, by our tests."], "values": {"surface_energy_J_per_m2": 0.19, "ionisation_energy_eV": 6.67, "electron_affinity_eV": 2.3, "ionisation_energy_hse06_eV": 7.12, "electron_affinity_hse06_eV": 2.0, "gap_at_face_eV": 4.15, "filled_surface_states_above_valence_top_eV": 0.21, "tensile_surface_stress_averaged_over_directions_N_per_m": 0.2, "outer_atoms_move_out_from_slab_middle_A": {"S": 0.11}}, "structure": {"cell": {"a": 10.443, "b": 6.86, "c": 8.541, "beta": 89.56}, "sites": [["Ba", "4e", 0, 0.1036, 0.25], ["C", "8f", 0.1204, 0.356, 0.6073], ["N", "8f", 0.0626, 0.2223, 0.5578], ["S", "8f", 0.2011, 0.4617, 0.1777]], "relaxed_in": "r²SCAN", "starting_structure": "a calculated one from the Materials Project", "slab": {"atoms": 70, "thickness_A": 23.8, "surface_cell": {"a": 6.25, "b": 10.61, "gamma": 76.2}}}, "ground_state": {"method": "r²SCAN", "program": "dft", "energy_above_hull_meV_per_atom": 135, "magnetic_order": "none"}, "run_times": {"this_property": ["The learned potential PET-OMat, first guess at the structure, which DFT may not use (14 atoms): 10 s on 4 vCPUs (Intel Xeon).", "The learned potential PET-OMat, screening and relaxations of candidate slabs, 3 runs (at most 128 atoms): from 72 s (1 face) to 7.7 min (15 faces) on 16 vCPUs, summing to 12 min.", "r²SCAN relaxation in a fixed cell, 2 runs (6 k-points, cell with vacuum): 35 s (28 atoms, 7 steps) and 49 s (42 atoms, 5 steps) on 4 vCPUs.", "r²SCAN single point, 5 runs: from 5 s (14 atoms, 48 k-points) to 45 s (42 atoms, 9 k-points, cell with vacuum) on 4 vCPUs, summing to 92 s.", "r²SCAN single point with band energies, 3 runs (cell with vacuum): from 31 s (42 atoms, 9 k-points, bands at 16 k-points) to 66 s (70 atoms, 8 k-points, bands at 17 k-points) on 16 vCPUs (AMD EPYC), summing to 2.3 min.", "r²SCAN single point with band energies (14 atoms, 18 k-points, bands at 1 k-point): 8 s on 4 vCPUs (AMD EPYC).", "HSE06 single point with band energies (14 atoms, 18 k-points, bands at 5 k-points): 16 s on 16 vCPUs (AMD EPYC).", "r²SCAN single point, 2 runs (28 atoms, 4 k-points, cell with vacuum): 17 to 24 s each on 4 vCPUs (AMD EPYC).", "r²SCAN single point, 5 runs (cell with vacuum): from 14 s (28 atoms, 16 k-points) to 43 s (42 atoms, 16 k-points) on 16 vCPUs, summing to 2.0 min.", "HSE06 single point, 3 runs (4 k-points, cell with vacuum): from 22 s (28 atoms) to 51 s (42 atoms) on 16 vCPUs (AMD EPYC), summing to 1.7 min.", "r²SCAN relaxation in a fixed cell, 4 runs (cell with vacuum): from 15 s (28 atoms, 9 k-points, 5 steps) to 51 s (70 atoms, 6 k-points, 5 steps) on 16 vCPUs (AMD EPYC), summing to 2.0 min.", "r²SCAN single point with band energies (14 atoms, 30 k-points, bands at 1 k-point): 6 s on 4 vCPUs (AMD EPYC 9R45).", "Together these used 5.5 vCPU-hours.", "These runs were for 3 cuts of its faces together."]}}